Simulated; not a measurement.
{"formula": "Y3AsTe2", "space_group": "Immm", "property": "optical response and colour of a metal", "method": {"name": "r²SCAN+rVV10", "program": "dft", "known_error": "In our tests on 21 metals, its reflectance near 633 nm missed the measured one by 4 percentage points in the median, but by 19 to 28 in copper, TiN and AuAl₂, and in an earlier test by 38 in VN."}, "notes": ["The spectrum is that of independent particles, without local fields or spin–orbit coupling. The free electrons' damping isn't calculated, but taken as 0.1 eV. The transitions between bands are smeared by 0.1 eV, and their lifetimes, which would smooth peaks and dips, are left out.", "A reflectance is a flat surface's at normal incidence, and the colour is that of its mirror reflection in daylight. They and ε are means over polarisations. The film is free-standing and has that mean ε, and the sunlight is AM1.5G. The sphere is far smaller than the wavelength, and a value for a range is a mean over photon energy. The dip is the lowest clear local minimum from 390 to 750 nm, and its place is only rough.", "The lowest plasmon is taken as the first energy at which ε₁ rises through zero with an ε₂ under 2, or under 5 if that zero is sharp. The strongest peak of energy loss can lie far higher."], "structure": {"cell": {"a": 4.216, "b": 6.003, "c": 13.025}, "sites": [["Y", "2a", 0, 0, 0], ["Y", "4i", 0, 0, 0.3558], ["As", "2d", 0.5, 0, 0.5], ["Te", "4j", 0.5, 0, 0.174]], "relaxed_in": "r²SCAN+rVV10", "starting_structure": "a calculated one from the Alexandria database"}, "values": {"unscreened_plasma_energy_of_free_electrons_eV": 4.22, "least_unscreened_plasma_energy_over_polarisations_eV": 2.86, "polarisation_of_plasmon_and_onset": "along b", "lowest_plasmon_eV": 1.76, "interband_onset_eV": null, "width_of_clear_window_above_plasmon_eV": 0.0, "reflectance_percent": {"450 nm": 24, "550 nm": 20, "633 nm": 17, "650 nm": 17}, "permittivity_at_633_nm": {"ε1": 2.4, "ε2": 3.4}, "dip_in_reflectance": {"wavelength_nm": 630, "reflectance_percent": 17}, "interband_ε2": {"0.5 eV": 19, "0.75 eV": 2.7, "1 eV": 5.1, "1.25 eV": 7.3, "1.5 eV": 5.6, "2 eV": 3.1, "3 eV": 5.2, "5 eV": 9.1}, "colour_CIELAB": {"L*": 51, "a*": -2, "b*": -8, "C*": 8}, "sunlight_absorbed_by_an_opaque_piece_percent": 58, "daylight_through_a_10_nm_film_percent": 67, "width_of_hyperbolic_range_eV": 0.0, "absorption_of_a_small_sphere_in_water_um2_per_um3": {"400 to 700 nm": 12, "700 to 1350 nm": 20}, "mean_interband_ε2_from_800_to_2500_nm": 6.1}, "ground_state": {"method": "r²SCAN+rVV10", "program": "dft", "energy_above_hull_meV_per_atom": 30, "magnetic_order": "none"}, "notes_on_the_results": {"notes": ["The free electrons' plasma energy is 4.22 eV (4.5 along a, 5.0 along b and 2.9 along c). The plasmon is given for light polarised along b, where the crystal conducts best. With the transitions between bands, the lowest plasmon lies at 1.76 eV, where that polarisation's ε₁ rises through zero and ε₂, with the free electrons' part, is 1.8. By axis, the lowest plasmons are: none under 8 eV (a zero at 1.73 eV is too damped) along a, 1.76 eV along b and none under 8 eV (a zero at 0.86 eV is too damped) along c.", "Up to 8 eV, the mean ε₂ of the transitions between bands has local peaks of 7.4 at 1.3 eV and 9.5 at 5.4 eV. For light polarised along b, the ε₂ of the transitions between bands is already over 1 at 0.3 eV, the lowest energy that is looked at, so no onset is given. But it falls under 1 higher up. Counting only energies below 5 eV, it stays there longest from 0.91 eV, and that stretch ends at 1.14 eV. It is over 1 at the plasmon, so no clear window, in which it would stay under 1, opens there.", "At 633 nm, by axis, ε is 2.3 + 2.7i along a, 2.3 + 1.7i along b and 2.8 + 5.8i along c. Depending on the polarisation, it reflects 14% along a, 9% along b and 27% along c, a contrast of 18 points.", "Between 0.5 and 5 eV, a small sphere of it in water absorbs with its most prominent peak at 1.52 eV, where its cross-section for each volume is 40 μm² per μm³ and ε is −3.1 + 2.2i for the polarisation that absorbs most. The sphere's plasmon needs ε₁ near −3.5 and a small ε₂.", "From 0.87 eV to 1.41 eV, ε₁ is negative for one polarisation and positive for another, and that is the widest of several such stretches. But to count as hyperbolic it has to be larger in size than ε₂ in both, and no such range is 0.05 eV wide. Within that stretch it comes nearest at 0.96 eV, where ε is −11 + 5.1i along a, −21 + 3.7i along b and 5.6 + 9.9i along c.", "The remaining notes are on the crystal's structure and ground state.", "Another structure of this formula, one from Alexandria in space group C2/m, lies 17 meV per atom below the crystal."]}, "run_times": {"this_property": ["r²SCAN+rVV10 single point with independent-particle optics (6 atoms, 432 k-points, 103 bands, k·p interpolation between the k-points): 1.9 min on 4 vCPUs (Intel Xeon)."]}}